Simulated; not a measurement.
{"formula": "YMgNi2Ga2", "space_group": "P-3m1", "property": "plasma frequency and Fermi velocity", "method": {"name": "r²SCAN", "program": "The DFT code and BoltzTraP2 26.3.1", "known_error": "In our tests on 28 metals, its plasma frequencies missed the measured ones by 13% in the median and were mostly too high, most of all in the magnets Fe and FeSn, at 1.7 and 2.6 times the measured."}, "notes": ["BoltzTraP2 interpolated the bands from 244 irreducible k-points. The sums over the Fermi surface are at 300 K, without spin–orbit coupling. The plasma frequency is Drude's, unscreened. All electrons are taken to have one mean free path λ, which isn't calculated. Correlations that make electrons heavier are left out."], "values": {"plasma_frequency_eV": 5.09, "rms_fermi_velocity_1e5_m_per_s": 5.11, "resistivity_times_mean_free_path_1e-16_ohm_m2": 10.7, "lowest_plasma_frequency_eV": 3.47, "highest_plasma_frequency_eV": 5.73, "resistivity_times_mean_free_path_along_best_axis_1e-16_ohm_m2": 9.04, "resistivity_times_mean_free_path_along_worst_axis_1e-16_ohm_m2": 16.7}, "structure": {"cell": {"a": 4.163, "c": 6.638}, "sites": [["Y", "1a", 0, 0, 0], ["Mg", "1b", 0, 0, 0.5], ["Ni", "2d", "1/3", "2/3", 0.3213], ["Ga", "2d", "1/3", "2/3", 0.71]], "relaxed_in": "r²SCAN", "starting_structure": "a calculated one from the Alexandria database"}, "ground_state": {"method": "r²SCAN", "program": "dft", "energy_above_hull_meV_per_atom": 37, "magnetic_order": "none"}, "notes_on_the_results": {"notes": ["The plasma frequency is 5.73 eV in the ab plane and 3.47 along c, with a root mean square of 5.09. On their own k-mesh, these sums have 0.63 states per eV and atom at the Fermi level.", "The resistivity times λ is 9.04 × 10⁻¹⁶ Ω m² in the ab plane and 16.7 along c, with a harmonic mean of 10.7."]}, "run_times": {"this_property": ["r²SCAN single point with band energies, 3 runs (6 atoms, 450 k-points): from 11 s (bands at 94 k-points) to 18 s (bands at 320 k-points) on 4 vCPUs (AMD EPYC), summing to 45 s.", "BoltzTraP2, band interpolation and Boltzmann transport, 2 runs (6 atoms, 5 bands): 6 s (94 irreducible k-points) and 7 s (244 irreducible k-points) on 4 vCPUs (AMD EPYC).", "Together these used 3.9 vCPU-minutes."]}}